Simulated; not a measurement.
{"formula": "Cs3GaO3", "space_group": "C2/m", "property": "Bader charges", "method": {"name": "r²SCAN, with Bader's analysis of the density", "program": "our DFT code", "known_error": "In our tests on over 100 crystals, our DFT code's and VASP's mean charges of an element differed by 0.01 e in the median, and by about 0.3 e at most, in perchlorates, where our DFT code's match a calculation with all the electrons."}, "notes": ["A Bader charge is not an oxidation state: in a salt it's usually smaller, and in an alloy it also counts how the atoms share the space.", "Our own script averages the atoms' charges, and gives any maximum of the density on a bond between two like atoms of a non-metal or metalloid to those atoms.", "The remaining notes are on the crystal's structure and ground state.", "The gap in r²SCAN is typically 20 to 30% too narrow, by our tests."], "values": {"mean_charges_e": {"Cs": 0.81, "Ga": 1.78, "O": -1.4}, "mean_basin_volumes_Å3": {"Cs": 33.2, "Ga": 9.8, "O": 18.0}}, "structure": {"cell": {"a": 7.685, "b": 12.134, "c": 7.286, "beta": 105.73}, "sites": [["Cs", "4g", 0, 0.2035, 0], ["Cs", "4h", 0, 0.2591, 0.5], ["Cs", "4i", 0.3722, 0, 0.1629], ["Ga", "4i", 0.1553, 0, 0.6519], ["O", "4i", 0.1017, 0, 0.3767], ["O", "8j", 0.2294, 0.3748, 0.2315]], "relaxed_in": "r²SCAN", "starting_structure": "a calculated one from the Materials Project"}, "ground_state": {"method": "r²SCAN", "program": "our DFT code", "energy_above_hull_meV_per_atom": 0, "magnetic_order": "none"}, "run_times": {"this_property": ["Our DFT code, r²SCAN single point with Bader charges (14 atoms, 128 k-points): 13 s on 16 vCPUs (Intel Xeon)."]}}